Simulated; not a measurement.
{"formula": "C8H6F8N4O8", "space_group": "P2_1/c", "property": "electric field gradients and quadrupole couplings", "method": {"name": "r²SCAN+rVV10", "program": "dft", "known_error": "In our tests on 74 crystals, 83 quadrupole couplings of various elements lay typically 10% from the measured ones, and within 25% four times in five, though small ones can be far off."}, "notes": ["The gradients are for atoms at rest. Vzz is the tensor's principal value of largest size. A coupling is the size of eQVzz/h, for the isotope's tabulated quadrupole moment Q (Stone, IAEA, INDC(NDS)-0833, 2021). A site's number counts its element's sites in the structure's order.", "Our tests had no ²H, and no ¹⁴N in a molecule. Where water or a CH₃, NH₃ or NH₄ group turns, a measured coupling is an average, and can be far smaller.", "The remaining notes are on the crystal's structure and ground state.", "In a crystal of molecules, the gap in r²SCAN+rVV10 was typically 35 to 45% narrower than by G₀W₀ in our tests."], "caution": "Some of these results are doubtful; see the notes after them.", "structure": {"cell": {"a": 4.889, "b": 19.504, "c": 7.223, "beta": 101.76}, "sites": [["C", "4e", -0.0009, 0.1062, 0.1576], ["C", "4e", 0.0646, 0.0222, 0.4306], ["C", "4e", 0.1202, 0.6523, 0.646], ["C", "4e", 0.1451, 0.5557, 0.2349], ["H", "4e", 0.0846, 0.149, 0.2487], ["H", "4e", 0.1653, 0.0808, 0.1034], ["H", "4e", 0.4507, 0.1705, 0.7497], ["O", "4e", 0.1204, 0.1526, 0.8401], ["O", "4e", 0.1104, 0.7166, 0.9809], ["O", "4e", 0.2147, 0.63, 0.4942], ["O", "4e", 0.4352, 0.2187, 0.4557], ["N", "4e", 0.3386, 0.7047, 0.9455], ["N", "4e", 0.3528, 0.6713, 0.7795], ["F", "4e", 0.2169, 0.0724, 0.5304], ["F", "4e", 0.2353, 0.5178, 0.8507], ["F", "4e", 0.2685, 0.5052, 0.3515], ["F", "4e", 0.3503, 0.5878, 0.1663]], "relaxed_in": "r²SCAN+rVV10", "starting_structure": "a measured one from the Crystallography Open Database"}, "values": {"sites": {"C1": {"Vzz_1e21_V_per_m2": 4.65, "asymmetry": 0.43}, "C2": {"Vzz_1e21_V_per_m2": -4.13, "asymmetry": 0.83}, "C3": {"Vzz_1e21_V_per_m2": -2.1, "asymmetry": 0.88}, "C4": {"Vzz_1e21_V_per_m2": -4.52, "asymmetry": 0.75}, "H1": {"Vzz_1e21_V_per_m2": 2.57, "asymmetry": 0.08, "isotope": "2H", "quadrupole_coupling_size_MHz": 0.177, "highest_NQR_line_MHz": 0.137}, "H2": {"Vzz_1e21_V_per_m2": 2.64, "asymmetry": 0.08, "isotope": "2H", "quadrupole_coupling_size_MHz": 0.182, "highest_NQR_line_MHz": 0.14}, "H3": {"Vzz_1e21_V_per_m2": 2.93, "asymmetry": 0.23, "isotope": "2H", "quadrupole_coupling_size_MHz": 0.202, "highest_NQR_line_MHz": 0.163}, "O1": {"Vzz_1e21_V_per_m2": -13.9, "asymmetry": 0.32, "isotope": "17O", "quadrupole_coupling_size_MHz": 8.6, "highest_NQR_line_MHz": 2.53}, "O2": {"Vzz_1e21_V_per_m2": -21.7, "asymmetry": 0.83, "isotope": "17O", "quadrupole_coupling_size_MHz": 13.4, "highest_NQR_line_MHz": 3.65}, "O3": {"Vzz_1e21_V_per_m2": 17.1, "asymmetry": 0.57, "isotope": "17O", "quadrupole_coupling_size_MHz": 10.6, "highest_NQR_line_MHz": 3.01}, "O4": {"Vzz_1e21_V_per_m2": -21.5, "asymmetry": 0.85, "isotope": "17O", "quadrupole_coupling_size_MHz": 13.3, "highest_NQR_line_MHz": 3.6}, "N1": {"Vzz_1e21_V_per_m2": 1.52, "asymmetry": 0.2, "Vzz_axis": "at 63° to its shortest bond (to O)", "isotope": "14N", "quadrupole_coupling_size_MHz": 0.751, "highest_NQR_line_MHz": 0.601}, "N2": {"Vzz_1e21_V_per_m2": -10.6, "asymmetry": 0.75, "Vzz_axis": "at 85° to the line to its nearest atom, an H", "isotope": "14N", "quadrupole_coupling_size_MHz": 5.23, "highest_NQR_line_MHz": 4.91}, "F1": {"Vzz_1e21_V_per_m2": 28.4, "asymmetry": 0.09}, "F2": {"Vzz_1e21_V_per_m2": 28.4, "asymmetry": 0.09}, "F3": {"Vzz_1e21_V_per_m2": 28.3, "asymmetry": 0.09}, "F4": {"Vzz_1e21_V_per_m2": 28.1, "asymmetry": 0.11}}}, "ground_state": {"method": "r²SCAN+rVV10", "program": "dft", "energy_above_hull_meV_per_atom": 409, "magnetic_order": "none"}, "notes_on_the_results": {"notes": ["By Löwdin's projections, N1's p orbital along the axis of Vzz holds 1.03 electrons, and the two across it 1.07 each on average; N2's p orbital along the axis of Vzz holds 1.62 electrons, and the two across it 1.18 each on average. These counts move charge from anions to cations, so they compare only between sites with like neighbours, and to about 0.03 electron. In our tests such counts followed large changes of a gradient, but not always those of about 10%.", "Where the asymmetry is near 1, Vzz's sign and axis say little.", "The remaining notes are on the crystal's structure and ground state.", "Its volume ends 8% smaller than in the measured structure from which it began. The calculation leaves out thermal and zero-point expansion."]}, "run_times": {"this_property": ["r²SCAN+rVV10 single point with electric field gradients (68 atoms, 72 k-points): 45 s on 16 vCPUs (Intel Xeon).", "r²SCAN+rVV10 single point (68 atoms, 72 k-points): 54 s on 16 vCPUs (Intel Xeon).", "Together these used 26 vCPU-minutes."]}}